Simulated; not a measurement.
{"formula": "LiCoC4O4", "space_group": "P-43m", "property": "relaxed structure and formation energy", "method": {"name": "r²SCAN", "program": "dft", "known_error": "On oxides and halides in our tests, it missed measured formation enthalpies by 0.07 eV per atom and volumes by 1% on average. Its competing phases and elements may have used any of our builds. Put on one zero, their energies agreed within 0.13 meV per atom in nine of ten, but about one magnetic run in fifty ended in another state."}, "notes": ["A learned potential took the relaxation's first steps, and DFT finished it. No distortion of lower symmetry was looked for, except any that an order of spins or orbitals brings, so the crystal may be unstable against one.", "The hull is built from a list of measured and predicted phases of these elements, in the same method. Most of those were relaxed by a learned potential and then loosely by DFT, which in a few left the potential's cell as it was.", "In our tests the cohesive energies of 22 transition metals missed by 0.4 eV per atom on average, and a compound carries its elements' errors in proportion.", "Our list of phases has no other structure of this formula, so none was compared.", "The gap in r²SCAN is typically 20 to 30% too narrow, by our tests."], "structure": {"cell": {"a": 5.56}, "sites": [["Li", "1a", 0, 0, 0], ["Co", "1b", 0.5, 0.5, 0.5], ["C", "4e", 0.3202, 0.3202, 0.3202], ["O", "4e", 0.1994, 0.1994, 0.1994]], "relaxed_in": "r²SCAN", "before_relaxation": {"source": "a calculated one from the Materials Project", "space_group": "P-43m", "cell": {"a": 5.627}, "sites": [["Li", "1a", 0, 0, 0], ["Co", "1b", 0.5, 0.5, 0.5], ["C", "4e", 0.3224, 0.3224, 0.3224], ["O", "4e", 0.2014, 0.2014, 0.2014]]}}, "values": {"formation_energy_eV_per_atom": -0.849, "energy_above_hull_meV_per_atom": 338, "cohesive_energy_eV_per_atom": 5.66, "band_gap_eV": 4.43, "gap_is_direct": true, "least_direct_gap_eV": 4.43, "density_g_per_cm3": 1.72, "volume_Å3_per_atom": 17.19, "magnetic_order": "none", "dimensions_of_bonding": 3, "is_polar": false, "nearest_neighbours_Å": {"C–O": 1.16, "Co–C": 1.73, "Li–O": 1.92}, "neighbours": {"Li": "4 O at 1.92 Å [LiO₄ tetrahedron]", "Co": "4 C at 1.73 Å [CoC₄ tetrahedron]", "C": "1 O at 1.16 Å and 1 Co at 1.73 Å (O–C–Co 180°)", "O": "1 C at 1.16 Å and 1 Li at 1.92 Å"}, "lowest_mixture_of_other_formulas": [{"formula": "CoCO3", "space_group": "R-3c", "share_of_atoms": 0.35, "formation_energy_eV_per_atom": -1.383, "structure_is_from": "the Materials Project"}, {"formula": "Li2CO3", "space_group": "C2/c", "share_of_atoms": 0.3, "formation_energy_eV_per_atom": -2.024, "structure_is_from": "the Materials Project"}, {"formula": "C", "share_of_atoms": 0.28}, {"formula": "Co3O4", "space_group": "Fd-3m", "share_of_atoms": 0.07, "formation_energy_eV_per_atom": -1.364, "structure_is_from": "the Materials Project"}], "energy_above_that_mixture_meV_per_atom": 338}, "notes_on_the_results": {"notes": ["The formation energy is relative to bcc Li, ferromagnetic fcc Co (lower in r²SCAN than its usual form), graphite and O₂ molecules.", "The relaxed crystal is itself among the listed phases, one from the Materials Project, and the Materials Project or the COD lists a sample in its space group.", "No moments survive from a start with parallel spins.", "The band gap is direct, at X."]}, "run_times": {"relaxation_and_ground_state": ["r²SCAN single point, 3 runs (10 atoms): from 6 s (54 k-points, spin-polarised) to 7 s (256 k-points) on 4 vCPUs (AMD EPYC), summing to 20 s.", "r²SCAN relaxation (10 atoms, 54 k-points, 6 steps): 8 s on 4 vCPUs (AMD EPYC).", "r²SCAN single point with band energies, 3 runs (10 atoms, 54 k-points): from 6 s (bands at 10 k-points) to 10 s (bands at 37 k-points) on 4 vCPUs (AMD EPYC), summing to 23 s.", "Together these used 3.4 vCPU-minutes."]}}